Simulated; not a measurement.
{"formula": "Na3PaF7", "space_group": "Cm", "property": "magnetic ordering temperature, exchange couplings and magnons", "method": {"name": "r²SCAN fit to collinear orders' energies, with a classical Monte Carlo", "program": "The DFT code and UppASD 6.0.2", "known_error": "Our tests had too few crystals with such spins to give its error."}, "notes": ["These values belong to the calculated collinear order, which may well not be the real one, and another order would have others.", "The couplings are from the energies of collinear orders, with the relaxed crystal held. 10 runs were made, in cells of up to 22 atoms. The k-meshes have 30 to 36 points.", "The Curie–Weiss temperature is much rougher than an ordering temperature, and can have the wrong sign where couplings compete.", "With the same couplings, quantum spins S would have mean-field and Curie–Weiss temperatures (S + 1)/S times as large as these classical ones.", "The remaining notes are on the crystal's structure and ground state.", "Few compounds of Pa have been made, so a missing competing phase is likelier than usual.", "A partly filled 5f shell has several states in r²SCAN, and a calculation can end in one that is up to 0.1 eV per atom above the lowest, with another gap and another ranking of the magnetic orders.", "r²SCAN puts the filled 5f levels of protactinium too high and the empty ones too low, so the real gap may be much wider than r²SCAN's, as it was by 1.5 to 2 eV in our tests of three dioxides.", "With spin–orbit coupling a gap in r²SCAN is usually too narrow, so it needn't be nearer the real one than the gap without.", "r²SCAN can choose the wrong magnetic order, or give one to a crystal that really has none."], "caution": "Some of these results are doubtful; see the notes after them.", "values": {"curie_temperature_K": null}, "structure": {"cell": {"a": 7.798, "b": 7.989, "c": 6.58, "beta": 125.06}, "sites": [["Na", "2a", 0, 0, 0], ["Na", "4b", 0.025, 0.2707, 0.5835], ["Pa", "2a", 0.4822, 0, 0.0488], ["F", "2a", 0.1233, 0, 0.7599], ["F", "2a", 0.3583, 0, 0.2868], ["F", "2a", 0.6652, 0, 0.8818], ["F", "4b", 0.1759, 0.3055, 0.3279], ["F", "4b", 0.39, 0.241, 0.8287]], "relaxed_in": "r²SCAN", "starting_structure": "a calculated one from the Alexandria database"}, "ground_state": {"method": "r²SCAN", "program": "dft", "energy_above_hull_meV_per_atom": 40, "magnetic_order": "ferromagnetic", "kind_of_order_is_decided_in_this_method": false}, "notes_on_the_results": {"notes": ["Because of the f moments of Pa, none of the figures below is given as a value.", "They are fitted to E = −Σ J e·e over pairs of unit vectors, so a positive J favours parallel spins. There are 5 couplings, out to 7.8 Å, which take in those of longer bonds. They have as many terms as there are energies, so nothing tests the fit. The spins are Pa 1.0 μB, by the orders' net moments. Spin–orbit coupling is left out, and the functional describes the f moments of Pa badly, so what follows may be far from the truth.", "The chief couplings in meV, each with the first atom's number of such neighbours: Pa–Pa 0.00 (4 at 5.58 Å), +0.02 (2 at 6.58 Å), +0.01 (2 at 6.71 Å), 0.00 (4 at 6.71 Å), 0.00 (2 at 7.80 Å).", "All of one atom's couplings add up to: Pa +0.04 meV.", "Cooled in UppASD, the model ends in another collinear order, under 0.01 meV per spin below this order. That gain is 8.2% of the cooled state's energy. In that state the Pa–Pa pairs at 5.58 Å that are parallel in this order have a mean cosine of −1.00, and the Pa–Pa pairs at 6.71 Å that are parallel in this order have a mean cosine of −0.33.", "In a classical Monte Carlo (UppASD) the cooled state orders at 0.11 K, against 0.19 K in mean field. That state isn't the collinear order that was calculated. The Curie–Weiss temperature is +0.17 K for these classical spins.", "The remaining notes are on the crystal's structure and ground state.", "The ground state's moments on protactinium are the spins alone, without the orbital moments that spin–orbit coupling brings. The real moments on protactinium, and their order, may be quite different, or they may vanish.", "The magnetic order is undecided, since the lowest states are too close to rank with confidence."]}, "run_times": {"this_property": ["r²SCAN single point, 8 runs (22 atoms, spin-polarised): from 11 s (36 k-points) to 20 s (32 k-points) on 16 vCPUs (Intel Xeon), summing to 2.0 min.", "r²SCAN single point, 2 runs (22 atoms, 30 k-points, spin-polarised): 42 to 44 s each on 4 vCPUs (Intel Xeon).", "UppASD, classical Heisenberg Monte Carlo temperature scan with the model's ground state (1 spin and 7 couplings per cell, supercells of some thousands of spins): 37 s on 16 vCPUs (AMD EPYC).", "Together these used 47 vCPU-minutes."]}}